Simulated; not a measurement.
{"formula": "La3AcO4Cl4", "space_group": "Pmm2", "property": "spin–orbit splittings at the band edges", "method": {"name": "r²SCAN with spin–orbit coupling", "program": "dft", "known_error": "In our tests on 11 semiconductors with no atom heavier than tellurium, r²SCAN's split-off energies were typically 5% under the measured ones (in Carrier and Wei, arXiv:cond-mat/0403409), while its gaps are usually too narrow, and its spin splittings have had only one test against measurement (Sakano et al., arXiv:1205.3005)."}, "notes": ["The bands, and so the gap, were made self-consistent with spin–orbit coupling, with no atom moved.", "Coordinates of k are in the reciprocal axes of the conventional cell.", "The remaining notes are on the crystal's structure and ground state.", "The gap in r²SCAN is typically 20 to 30% too narrow, by our tests."], "values": {"r²SCAN_gap_without_the_coupling_eV": 4.6, "r²SCAN_gap_with_the_coupling_eV": 4.57, "valence_top_at": "near k = (0.24, 0, 0.5)", "conduction_bottom_at": "Γ", "valence_spin_splitting_meV": 58, "conduction_spin_splitting_meV": 0, "conduction_spin_splitting_coefficient_α_eV_Å": "under 0.05"}, "structure": {"cell": {"a": 4.156, "b": 8.301, "c": 7.007}, "sites": [["La", "1a", 0, 0, 0], ["La", "2h", 0.5, 0.2485, 0.3427], ["Ac", "1b", 0, 0.5, 0.9859], ["O", "1c", 0.5, 0, 0.1703], ["O", "1d", 0.5, 0.5, 0.1745], ["O", "2g", 0, 0.2453, 0.1723], ["Cl", "1a", 0, 0, 0.5389], ["Cl", "1b", 0, 0.5, 0.5326], ["Cl", "2h", 0.5, 0.2464, 0.7997]], "relaxed_in": "r²SCAN", "starting_structure": "a calculated one, made by putting other elements into a structure from the Materials Project or the Crystallography Open Database and relaxing it with the learned potential PET-OMat"}, "ground_state": {"method": "r²SCAN", "program": "dft", "energy_above_hull_meV_per_atom": 3, "magnetic_order": "none"}, "notes_on_the_results": {"notes": ["Without the coupling, neither edge is a threefold level that lies clear of the other bands, so no split-off energy is given.", "Spins at the valence edge: the band's two branches lie 58 meV apart, with their spins along [0 1 0]. The edge is a valley away from the k-points at which time reversal makes them meet, so it has no linear coefficient.", "Spins at the conduction edge: the band's two branches lie within 1 meV of each other. Near Γ they have no splitting that is linear in k, or one with a coefficient under 0.05 eV Å. The fit gives about 0.008, which is too small to be resolved here."]}, "run_times": {"this_property": ["r²SCAN+SOC single point with band energies (12 atoms, 54 k-points, with a search for the band edges over many further k-points): 4.7 min on 16 vCPUs (AMD EPYC)."]}}